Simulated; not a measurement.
{"formula": "Y5AsTe4", "space_group": "I4/mmm", "property": "relaxed structure and formation energy", "method": {"name": "r²SCAN+rVV10", "program": "dft"}, "notes": ["A learned potential took the relaxation's first steps, and DFT finished it. No distortion of lower symmetry was looked for, except any that an order of spins or orbitals brings, so the crystal may be unstable against one.", "The values with spin–orbit coupling rest on a further run, with no atom moved. All the others leave it out.", "The hull is built from a list of measured and predicted phases of these elements, in the same method. Most of those were relaxed by a learned potential and then loosely by DFT, which in a few left the potential's cell as it was.", "In our tests the cohesive energies of 22 transition metals missed by 0.4 eV per atom on average, and a compound carries its elements' errors in proportion.", "The states at the Fermi level are averaged over about 0.1 eV.", "A label such as Y1 counts that element's sites, in the structure's order.", "The formation energy is relative to hcp Y (ferromagnetic in r²SCAN+rVV10, unlike the real metal; the moments lower that metal by about 40 meV per Y atom), grey As and trigonal Te.", "Our list of phases has no other structure of this formula, so none was compared."], "values": {"formation_energy_eV_per_atom": -1.627, "energy_above_hull_meV_per_atom": 35, "cohesive_energy_eV_per_atom": 5.11, "band_gap_eV": 0.0, "states_at_fermi_level_per_eV_per_atom": 0.4, "unenhanced_sommerfeld_coefficient_mJ_per_K2_per_mol_of_atoms": 0.94, "density_g_per_cm3": 6.09, "volume_Å3_per_atom": 28.07, "magnetic_order": "none", "formation_energy_with_spin_orbit_eV_per_atom": -1.62, "band_gap_with_spin_orbit_eV": 0.0, "states_at_fermi_level_with_spin_orbit_per_eV_per_atom": 0.4, "dimensions_of_bonding": 3, "is_polar": false, "nearest_neighbours_Å": {"Y–As": 2.76, "Y–Te": 3.03}, "neighbours": {"Y1": "4 As at 3.00 Å and 2 Te at 3.19 Å [YAs₄Te₂ octahedron]", "Y2": "6 Te (4 at 3.07, 1 at 3.08 and 1 at 3.41 Å) [YTe₆ octahedron, uneven bonds, angles 78 to 102°]", "Y3": "1 As at 2.76 Å and 5 Te (4 at 3.03 and 1 at 3.19 Å) [YAsTe₅ octahedron, angles 82 to 98°]", "As": "6 Y (2 at 2.76 and 4 at 3.00 Å)", "Te1": "6 Y (4 at 3.03, 1 at 3.19 and 1 at 3.41 Å)", "Te2": "6 Y (4 at 3.07, 1 at 3.08 and 1 at 3.19 Å)"}, "shortest_distances_of_other_pairs_Å": {"Y–Y": 3.86}, "lowest_mixture_of_other_formulas": [{"formula": "YTe", "space_group": "P6_3/mmc", "share_of_atoms": 0.6, "formation_energy_eV_per_atom": -1.578, "structure_is_by_analogy": true}, {"formula": "Y2AsTe", "space_group": "P6_3/mmc", "share_of_atoms": 0.4, "formation_energy_eV_per_atom": -1.787, "structure_is_by_analogy": true}], "energy_above_that_mixture_meV_per_atom": 35}, "structure": {"cell": {"a": 4.24, "c": 31.24}, "sites": [["Y", "2a", 0, 0, 0], ["Y", "4e", 0, 0, 0.2111], ["Y", "4e", 0, 0, 0.4118], ["As", "2b", 0, 0, 0.5], ["Te", "4e", 0, 0, 0.1021], ["Te", "4e", 0, 0, 0.3095]], "relaxed_in": "r²SCAN+rVV10", "before_relaxation": {"source": "a calculated one from the Alexandria database", "space_group": "I4/mmm", "cell": {"a": 4.258, "c": 31.516}, "sites": [["Y", "2a", 0, 0, 0], ["Y", "4e", 0, 0, 0.2112], ["Y", "4e", 0, 0, 0.4126], ["As", "2b", 0, 0, 0.5], ["Te", "4e", 0, 0, 0.1027], ["Te", "4e", 0, 0, 0.3093]]}}, "notes_on_the_results": {"notes": ["Through its 4 As and 2 Te, Y1 shares edges with 12 Y, and corners with 6 Y (Y–As/Te–Y 180°). Through its 6 Te, Y2 shares edges with 12 Y, and corners with 6 Y (Y–Te–Y 156 to 180°). Through its 1 As and 5 Te, Y3 shares edges with 12 Y, and corners with 6 Y (Y–As/Te–Y 164 to 180°).", "The YTe in the mixture lies 35 meV per atom below a measured form, which is in space group Fm-3m (COD 9008769).", "The relaxed crystal is itself among the listed phases, one from Alexandria.", "No lower state came from starting with parallel spins."], "on_the_method": {"known_error": "On compounds with a large volume per atom in our tests, it missed measured formation enthalpies by 0.06 eV per atom and volumes by 1.7% on average. Its competing phases and elements may have used any of our builds. Put on one zero, their energies agreed within 0.13 meV per atom in nine of ten, but about one magnetic run in fifty ended in another state."}}, "run_times": {"relaxation_and_ground_state": ["The learned potential PET-MAD, first guess at the structure, which DFT may not use (10 atoms): 18 s on 4 vCPUs (AMD EPYC).", "r²SCAN+rVV10 single point, 5 runs (10 atoms): from 10 s (144 k-points, light settings) to 22 s (49 k-points, spin-polarised) on 4 vCPUs (AMD EPYC), summing to 85 s.", "r²SCAN+rVV10 relaxation (10 atoms, 144 k-points, 5 steps): 11 s on 16 vCPUs (AMD EPYC).", "r²SCAN+rVV10 single point with band energies (10 atoms, 243 k-points, bands at 106 k-points): 12 s on 16 vCPUs (AMD EPYC).", "r²SCAN+rVV10 single point with density of states (10 atoms, 81 k-points, 648-point k-mesh for the density of states): 11 s on 16 vCPUs (AMD EPYC).", "r²SCAN+rVV10+SOC single point with density of states (10 atoms, 81 k-points, 648-point k-mesh for the density of states): 25 s on 16 vCPUs (AMD EPYC).", "Together these used 23 vCPU-minutes."]}}